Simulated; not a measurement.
{"what": "Decomposition of Al(CH3)2Cp in the gas", "formula": "AlC7H11", "abbreviations": {"Cp": "cyclopentadienyl, C5H5"}, "about": "The first step by which one uncharged molecule falls into two, in the gas, which competes with atomic layer deposition. Routes of several steps, chains of radicals, reactions between molecules and those on surfaces weren't searched, and any of them can be far faster. The molecule is a precursor, a co-reactant or a possible by-product of a cycle that deposits a conductor, and may never have been made. Formulas show which atoms are joined, and no multiple bonds.", "method": {"program": "The DFT code, in Gaussian basis sets, with all electrons and scalar relativity (X2C), but for the values that are marked as in plane waves.", "search": "The learned potential OrbMol-v2 searched each species' shapes, conformers and spins. It also ranked the breaking of every bond outside a ring, and the usual eliminations, in which an atom or group moves through a ring of up to six to another that then leaves. It sought the saddles of up to six with low products. DFT followed the loss of each ligand from a metal, and what the potential found likeliest of the rest. Retro-ene steps, those that break two bonds of a ring, and most within one alkyl group weren't searched.", "structures": "The lowest few forms of each low spin, and the saddles, were relaxed in PBE0-D3(BJ), which also gave the harmonic vibrations. That used x2c-TZVPPall on C and H, and the energies' basis on other atoms.", "energies": "Single points on those structures, each with a search for lower electronic states, in x2c-TZVPPall (quadruple zeta from K on) with added diffuse functions, and with no counterpoise correction. Open shells are unrestricted, and so is a singlet where that lowers it. Each species has the spin that is lowest in ωB97M-V, which is the main method, and a saddle has the molecule's. ωB97M(2) is a double hybrid, which can fail badly for a partly filled d shell.", "CCSD(T)": "On restricted Hartree–Fock orbitals, in x2c-TZVPPall, plus MP2's change on going to x2c-QZVPPall with added diffuse functions. Hf to Hg instead have cc-pwCVTZ-PP and cc-pwCVQZ-PP, with core potentials. The valence is correlated, with any shells just under it. It isn't extrapolated to a complete basis.", "plane_waves": "Four functionals that are used on metals' surfaces are shown for comparison, and enter no rate. They are PAW single points on the same structures and spins, with 10 Å or more between periodic images, and cutoffs centred on 510 or 570 eV. RPBE has no dispersion, and optB88-vdW is close kin to rev-vdW-DF2, so their agreement shows little.", "thermal_terms": "An ideal gas of rigid rotors with unscaled harmonic vibrations, in one conformer. The entropy of modes under about 100 cm⁻¹ is damped by Grimme's formula. All the methods share these terms, and the spin–orbit shift.", "charges_and_bond_orders": "Intrinsic charges come from the DFT code's own form of intrinsic atomic orbitals, and bond orders are Wiberg–Mayer indices in similar orbitals.", "rates": "A channel with a saddle has transition-state theory's rate, with no tunnelling. One without is a rough ceiling, as no path was calculated: the equilibrium constant, times the rate at which its products would rejoin at every collision of hard spheres 5 Å across. That ceiling and kT/h cap every channel. A barrier to rejoining, a change of spin or the need to line up can make the real rate lower by powers of ten. Each is then slowed to 100 Pa of N2 by Lindemann and Hinshelwood's formula, with strong collisions and harmonic states. They're forward rates alone, and an error of 10 kJ/mol changes one 8-fold at 300 °C. The shared entropies' error can be tenfold too, and isn't in the spread."}, "check_against_measurements": "On 36 measured main-group bond enthalpies (nearly all to H, halogens or alkyls, and none of them to Ga or In), ωB97M-V is off by a mean of 10 kJ/mol (3.1%), and passes the marks that were set beforehand. A check on 9 measured activation energies (of β-hydride elimination from alkyls of B, Al and Ga, and of the decay of SiH4, Si2H6 and GeH4) missed its marks, as only 5 gave a saddle in PBE0. With ωB97M-V added for such saddles, 9 of the same cases give one, and ωB97M-V is off by a mean of 10 kJ/mol (6.3%), and most on Si2H6, whose saddle lies under its products. Its changes between like molecules are 83% off, and too few are clear for a verdict. Those had too few cases like this molecule's fastest channel to check it. Against 5 measured rates of silanes' and aluminium alkyls' eliminations at high pressure, the rates were off by a mean factor of 18.1 in ωB97M-V, 19.8 in PBE0-D3(BJ) and 86.0 in r²SCAN-D4. As free-energy barriers, in ωB97M-V, 8 differences between them of over 0.2 eV (0.68 on average) were 29% off, and 100% had the right sign. So ωB97M-V missed our pass mark (tenfold, with differences under 50% off and 85% right in sign). No transition metal's rate was checked, nor the slowing at low pressure.", "searched": {"starts_of_the_molecule": 28, "channels_ranked_by_the_learned_potential": 10, "saddles_sought": 4, "saddles_that_it_found": 3}, "channels": [{"reaction": "Al(CH3)2Cp → Al(CH3)2 + Cp", "how": "a ligand leaves the metal", "products_less_the_molecule": {"enthalpy_at_298_K_kJ_per_mol": {"ωB97M-V": 347.2, "PBE0-D3(BJ)": 326.7, "r²SCAN-D4": 318.4, "ωB97M(2)": 343.0, "CCSD(T)": 334.1}, "agreement": "They agree on its sign, and span 29 kJ/mol, or 8% of ωB97M-V's.", "the_same_in_plane_waves": {"rev-vdW-DF2": 311.9, "r²SCAN+rVV10": 320.9, "optB88-vdW": 307.0, "RPBE": 272.4}, "PBE0-D3(BJ)_entropy_at_298_K_and_1_bar_J_per_mol_K": 186}, "ceiling_on_the_forward_rate_at_300_°C": {"log10_per_s_in_100_Pa_of_N2": {"ωB97M-V": -12.0, "PBE0-D3(BJ)": -10.1, "r²SCAN-D4": -9.4, "ωB97M(2)": -11.6, "CCSD(T)": -10.8}, "in_ωB97M-V": {"at_high_pressure": {"log10_per_s": -12.0, "Arrhenius_energy_kJ_per_mol": 346, "log10_of_the_prefactor_per_s": 19.5}, "log10_of_the_share_of_10_Pa_of_this_reactant_that_this_step_alone_would_split_at_equilibrium": -8.9}}}, {"reaction": "Al(CH3)2Cp → Al(CH3)Cp + CH3", "how": "a ligand leaves the metal", "products_less_the_molecule": {"enthalpy_at_298_K_kJ_per_mol": {"ωB97M-V": 333.5, "PBE0-D3(BJ)": 310.4, "r²SCAN-D4": 296.9, "ωB97M(2)": 328.7, "CCSD(T)": 321.3}, "agreement": "They agree on its sign, and span 37 kJ/mol, or 11% of ωB97M-V's.", "the_same_in_plane_waves": {"rev-vdW-DF2": 304.9, "r²SCAN+rVV10": 297.1, "optB88-vdW": 303.2, "RPBE": 276.8}, "PBE0-D3(BJ)_entropy_at_298_K_and_1_bar_J_per_mol_K": 152}, "ceiling_on_the_forward_rate_at_300_°C": {"log10_per_s_in_100_Pa_of_N2": {"ωB97M-V": -12.2, "PBE0-D3(BJ)": -10.1, "r²SCAN-D4": -8.9, "ωB97M(2)": -11.8, "CCSD(T)": -11.1}, "in_ωB97M-V": {"at_high_pressure": {"log10_per_s": -12.2, "Arrhenius_energy_kJ_per_mol": 335, "log10_of_the_prefactor_per_s": 18.3}, "log10_of_the_share_of_10_Pa_of_this_reactant_that_this_step_alone_would_split_at_equilibrium": -9.1}}}, {"reaction": "Al(CH3)2Cp → Al(cyclo[CCHCHCHCH])(CH3) + CH4", "how": "H moves from C to C through a ring of 4 atoms, and the bond between that C and Al breaks", "products_less_the_molecule": {"enthalpy_at_298_K_kJ_per_mol": {"ωB97M-V": 202.7, "PBE0-D3(BJ)": 207.8, "r²SCAN-D4": 203.7, "ωB97M(2)": 201.8, "CCSD(T)": 200.3}, "agreement": "They agree on its sign, and span 7 kJ/mol, or 4% of ωB97M-V's.", "the_same_in_plane_waves": {"rev-vdW-DF2": 194.9, "r²SCAN+rVV10": 203.6, "optB88-vdW": 198.6, "RPBE": 169.6}, "PBE0-D3(BJ)_entropy_at_298_K_and_1_bar_J_per_mol_K": 125}, "saddle": {"notes": "It's the lowest of 16 tries with the learned potential, refined in PBE0-D3(BJ). Only the potential's own saddle, which lies close by, was followed downhill to both sides.", "over_the_molecule": {"enthalpy_at_298_K_kJ_per_mol": {"ωB97M-V": 279.5, "PBE0-D3(BJ)": 264.2, "r²SCAN-D4": 258.4, "ωB97M(2)": 282.3, "CCSD(T)": 279.4}, "agreement": "They agree on its sign, and span 24 kJ/mol, or 9% of ωB97M-V's.", "the_same_in_plane_waves": {"rev-vdW-DF2": 251.6, "r²SCAN+rVV10": 257.3, "optB88-vdW": 258.9, "RPBE": 249.2}, "PBE0-D3(BJ)_entropy_at_298_K_and_1_bar_J_per_mol_K": -19}, "in_PBE0-D3(BJ)": {"imaginary_wavenumber_cm⁻¹": 1235, "breaking": [{"bond": "C–H", "length_Å": 1.582, "PBE0_order": 0.32}, {"bond": "Al–C", "length_Å": 2.252, "PBE0_order": 0.26}], "forming": [{"bond": "C–H", "length_Å": 1.328, "PBE0_order": 0.48}], "atoms_Å": "Al 0.000 0.000 0.000; C 0.765 -1.780 -0.056; H 1.188 -1.993 -1.040; H 1.557 -1.881 0.688; H 0.006 -2.538 0.145; C -1.545 -0.177 -1.629; H -2.009 -1.055 -1.170; H -0.809 -0.497 -2.372; H -2.334 0.348 -2.173; C -0.711 1.890 0.161; H -1.351 0.931 -0.922; C 0.712 1.970 -0.057; H 1.177 2.363 -0.952; C 1.434 1.490 1.087; H 2.509 1.431 1.191; C 0.497 1.058 2.023; H 0.718 0.605 2.979; C -0.806 1.271 1.459; H -1.735 1.021 1.956"}}, "forward_rate_at_300_°C": {"log10_per_s_in_100_Pa_of_N2": {"ωB97M-V": -13.2, "PBE0-D3(BJ)": -11.8, "r²SCAN-D4": -11.2, "ωB97M(2)": -13.4, "CCSD(T)": -13.2}, "in_ωB97M-V": {"at_high_pressure": {"log10_per_s": -13.2, "Arrhenius_energy_kJ_per_mol": 287, "log10_of_the_prefactor_per_s": 13.0}, "log10_of_the_share_of_10_Pa_of_this_reactant_that_this_step_alone_would_split_at_equilibrium": -3.8}}}, {"reaction": "Al(CH3)2Cp → Al(CH2)Cp + CH4", "how": "H moves from C to C through a ring of 4 atoms, and the bond between that C and Al breaks", "products_less_the_molecule": {"enthalpy_at_298_K_kJ_per_mol": {"ωB97M-V": 232.6, "PBE0-D3(BJ)": 232.5, "r²SCAN-D4": 227.4, "ωB97M(2)": 228.8, "CCSD(T)": 222.8}, "agreement": "They agree on its sign, and span 10 kJ/mol, or 4% of ωB97M-V's.", "the_same_in_plane_waves": {"rev-vdW-DF2": 212.0, "r²SCAN+rVV10": 227.8, "optB88-vdW": 215.1, "RPBE": 190.4}, "PBE0-D3(BJ)_entropy_at_298_K_and_1_bar_J_per_mol_K": 135}, "saddle": {"notes": "It's the lowest of 24 tries with the learned potential, refined in PBE0-D3(BJ). Only the potential's own saddle, which lies close by, was followed downhill to both sides.", "over_the_molecule": {"enthalpy_at_298_K_kJ_per_mol": {"ωB97M-V": 310.7, "PBE0-D3(BJ)": 294.7, "r²SCAN-D4": 289.3, "ωB97M(2)": 312.5, "CCSD(T)": 308.6}, "agreement": "They agree on its sign, and span 23 kJ/mol, or 7% of ωB97M-V's.", "the_same_in_plane_waves": {"rev-vdW-DF2": 277.0, "r²SCAN+rVV10": 289.0, "optB88-vdW": 283.7, "RPBE": 278.1}, "PBE0-D3(BJ)_entropy_at_298_K_and_1_bar_J_per_mol_K": -15}, "in_PBE0-D3(BJ)": {"imaginary_wavenumber_cm⁻¹": 1276, "breaking": [{"bond": "C–H", "length_Å": 1.612, "PBE0_order": 0.3}, {"bond": "Al–C", "length_Å": 2.319, "PBE0_order": 0.26}], "forming": [{"bond": "C–H", "length_Å": 1.33, "PBE0_order": 0.49}], "atoms_Å": "Al 0.000 0.000 0.000; C 1.082 -2.051 0.044; H 1.179 -2.954 -0.564; H 2.086 -1.744 0.341; H 0.523 -2.349 0.936; C -0.550 -0.488 -1.696; H -1.236 -1.341 -1.683; H 0.587 -1.395 -1.001; H -0.800 0.195 -2.509; C -0.505 2.074 0.977; H -1.378 2.642 0.700; C 0.745 2.120 0.333; H 1.004 2.745 -0.507; C 1.589 1.151 0.933; H 2.614 0.945 0.668; C 0.846 0.510 1.962; H 1.207 -0.277 2.605; C -0.449 1.082 1.980; H -1.260 0.783 2.625"}}, "forward_rate_at_300_°C": {"log10_per_s_in_100_Pa_of_N2": {"ωB97M-V": -15.7, "PBE0-D3(BJ)": -14.3, "r²SCAN-D4": -13.8, "ωB97M(2)": -15.9, "CCSD(T)": -15.5}, "in_ωB97M-V": {"at_high_pressure": {"log10_per_s": -15.7, "Arrhenius_energy_kJ_per_mol": 320, "log10_of_the_prefactor_per_s": 13.4}, "log10_of_the_share_of_10_Pa_of_this_reactant_that_this_step_alone_would_split_at_equilibrium": -4.9}}}, {"reaction": "Al(CH3)2Cp → Al(CH3) + cyclo[CH(CH3)CHCHCHCH]", "how": "C and C join and leave the same Al", "products_less_the_molecule": {"enthalpy_at_298_K_kJ_per_mol": {"ωB97M-V": 228.8, "PBE0-D3(BJ)": 237.2, "r²SCAN-D4": 256.9, "ωB97M(2)": 223.5, "CCSD(T)": 216.1}, "agreement": "They agree on its sign, and span 41 kJ/mol, or 18% of ωB97M-V's.", "the_same_in_plane_waves": {"rev-vdW-DF2": 210.8, "r²SCAN+rVV10": 258.6, "optB88-vdW": 210.8, "RPBE": 194.4}, "PBE0-D3(BJ)_entropy_at_298_K_and_1_bar_J_per_mol_K": 138}, "saddle": {"notes": "It's the lowest of 16 tries with the learned potential, refined in PBE0-D3(BJ). Only the potential's own saddle, which lies close by, was followed downhill to both sides.", "over_the_molecule": {"enthalpy_at_298_K_kJ_per_mol": {"ωB97M-V": 312.3, "PBE0-D3(BJ)": 299.1, "r²SCAN-D4": 298.0, "ωB97M(2)": 314.4, "CCSD(T)": 309.8}, "agreement": "They agree on its sign, and span 16 kJ/mol, or 5% of ωB97M-V's.", "the_same_in_plane_waves": {"rev-vdW-DF2": 279.9, "r²SCAN+rVV10": 296.9, "optB88-vdW": 283.5, "RPBE": 282.8}, "PBE0-D3(BJ)_entropy_at_298_K_and_1_bar_J_per_mol_K": -24}, "in_PBE0-D3(BJ)": {"imaginary_wavenumber_cm⁻¹": 743, "breaking": [{"bond": "Al–C", "length_Å": 2.02, "PBE0_order": 0.26}, {"bond": "Al–C", "length_Å": 2.171, "PBE0_order": 0.3}], "forming": [{"bond": "C–C", "length_Å": 2.042, "PBE0_order": 0.49}], "atoms_Å": "Al 0.000 0.000 0.000; C 0.763 -1.780 -0.087; H 1.168 -1.978 -1.082; H 1.571 -1.895 0.637; H 0.004 -2.536 0.129; C -1.633 0.408 -1.371; H -2.673 0.415 -1.052; H -1.387 -0.646 -1.619; H -1.497 0.980 -2.285; C -0.920 1.798 -0.055; H -1.680 2.456 -0.479; C 0.545 1.939 -0.271; H 0.920 2.451 -1.147; C 1.145 2.112 1.078; H 2.178 2.381 1.244; C 0.262 1.689 2.003; H 0.447 1.551 3.059; C -0.965 1.214 1.312; H -1.912 1.093 1.822"}}, "forward_rate_at_300_°C": {"log10_per_s_in_100_Pa_of_N2": {"ωB97M-V": -16.4, "PBE0-D3(BJ)": -15.2, "r²SCAN-D4": -15.1, "ωB97M(2)": -16.6, "CCSD(T)": -16.2}, "in_ωB97M-V": {"at_high_pressure": {"log10_per_s": -16.4, "Arrhenius_energy_kJ_per_mol": 320, "log10_of_the_prefactor_per_s": 12.8}, "log10_of_the_share_of_10_Pa_of_this_reactant_that_this_step_alone_would_split_at_equilibrium": -4.6}}}, {"reaction": "Al(CH3)2Cp → AlCp + C2H6", "how": "an elimination", "products_less_the_molecule": {"enthalpy_at_298_K_kJ_per_mol": {"ωB97M-V": 48.2, "PBE0-D3(BJ)": 51.2, "r²SCAN-D4": 67.8, "ωB97M(2)": 41.1, "CCSD(T)": 46.3}, "agreement": "They agree on its sign, and span 27 kJ/mol, or 55% of ωB97M-V's.", "the_same_in_plane_waves": {"rev-vdW-DF2": 37.5, "r²SCAN+rVV10": 67.6, "optB88-vdW": 42.1, "RPBE": 21.7}, "PBE0-D3(BJ)_entropy_at_298_K_and_1_bar_J_per_mol_K": 107}, "saddle": "In 48 tries the learned potential found no saddle that joins these, which doesn't show that there is none. It has no rate."}], "these_channels_together": {"conditions": "10 Pa of the vapour in 100 Pa of N2. In ωB97M-V at 300 °C the fastest is Al(CH3)2Cp → Al(CH3)2 + Cp, which has only a ceiling. It's for single molecules, with no oligomer counted.", "fastest_of_them_at_300_°C": {"ωB97M-V": "Al(CH3)2Cp → Al(CH3)2 + Cp", "PBE0-D3(BJ)": "Al(CH3)2Cp → Al(CH3)Cp + CH3", "r²SCAN-D4": "Al(CH3)2Cp → Al(CH3)Cp + CH3", "ωB97M(2)": "Al(CH3)2Cp → Al(CH3)2 + Cp", "CCSD(T)": "Al(CH3)2Cp → Al(CH3)2 + Cp"}, "log10_of_the_ceiling_on_the_forward_rate_per_s": {"100 °C": {"ωB97M-V": -27.1, "PBE0-D3(BJ)": -24.8, "r²SCAN-D4": -23.4, "ωB97M(2)": -27.3, "CCSD(T)": -26.5}, "200 °C": {"ωB97M-V": -18.2, "PBE0-D3(BJ)": -15.9, "r²SCAN-D4": -14.6, "ωB97M(2)": -17.9, "CCSD(T)": -17.0}, "300 °C": {"ωB97M-V": -11.8, "PBE0-D3(BJ)": -9.8, "r²SCAN-D4": -8.8, "ωB97M(2)": -11.4, "CCSD(T)": -10.6}, "400 °C": {"ωB97M-V": -7.2, "PBE0-D3(BJ)": -5.5, "r²SCAN-D4": -4.7, "ωB97M(2)": -6.8, "CCSD(T)": -6.2}}, "spread_across_methods_in_powers_of_ten": {"100 °C": 4.0, "200 °C": 3.6, "300 °C": 3.0, "400 °C": 2.5}, "°C_at_which_the_ceiling_on_the_forward_rate_reaches_0.01_per_s": {"ωB97M-V": 565, "PBE0-D3(BJ)": 510, "r²SCAN-D4": 485, "ωB97M(2)": 555, "CCSD(T)": 530}, "°C_at_which_Al(CH3)2Cp → Al(CH3)2 + Cp_alone_would_split_1%_of_10_Pa_of_its_reactant_at_equilibrium": {"ωB97M-V": 745, "PBE0-D3(BJ)": 685, "r²SCAN-D4": 660, "ωB97M(2)": 730, "CCSD(T)": 705}}, "species": [{"species": "Al(CH3)2Cp", "spin_in_ωB97M-V": "singlet", "in_PBE0-D3(BJ)": {"ligands": [{"ligand": "CH3", "count": 2, "distances_Å": {"Al–C": [1.972]}, "summed_bond_order": 0.79, "intrinsic_charge_e": -0.4}, {"ligand": "Cp", "count": 1, "distances_Å": {"Al–C": [2.272, 2.272, 2.274, 2.339, 2.341]}, "summed_bond_order": 1.01, "intrinsic_charge_e": -0.37}], "centre's_charge_e": {"intrinsic": 1.17, "Bader": 2.33}, "dipole_moment_D": 0.93, "highest_filled_level_eV": -6.25, "orbital_gap_eV": 5.89, "zero_point_energy_kJ_per_mol": 406.5, "entropy_at_298_K_J_per_mol_K": 411, "atoms_Å": "Al 0.000 0.000 0.000; C 0.703 -1.766 0.524; H 0.535 -2.515 -0.255; H 1.778 -1.731 0.724; H 0.228 -2.131 1.440; C -0.846 -0.059 -1.774; H -1.655 -0.797 -1.770; H -0.119 -0.412 -2.515; H -1.255 0.888 -2.129; C -0.961 2.019 0.692; H -1.928 2.319 0.319; C 0.276 2.320 0.111; H 0.431 2.896 -0.789; C 1.288 1.663 0.860; H 2.349 1.701 0.666; C 0.665 0.992 1.935; H 1.160 0.372 2.665; C -0.730 1.170 1.806; H -1.483 0.766 2.465"}}, {"species": "Al(CH3)Cp", "spin_in_ωB97M-V": "doublet", "in_PBE0-D3(BJ)": {"ligands": [{"ligand": "CH3", "count": 1, "distances_Å": {"Al–C": [1.998]}, "summed_bond_order": 0.84, "intrinsic_charge_e": -0.37}, {"ligand": "Cp", "count": 1, "distances_Å": {"Al–C": [2.231, 2.276, 2.276, 2.418, 2.419]}, "summed_bond_order": 1.13, "intrinsic_charge_e": -0.34}], "centre's_charge_e": {"intrinsic": 0.71, "Bader": 1.53}, "atoms_Å": "Al 0.000 0.000 0.000; C -1.277 -0.433 -1.475; H -2.252 -0.700 -1.057; H -0.918 -1.265 -2.082; H -1.409 0.441 -2.121; C 0.133 2.198 0.573; H 0.327 2.947 -0.180; C 1.095 1.609 1.435; H 2.160 1.778 1.397; C 0.435 0.704 2.273; H 0.899 0.052 2.996; C -0.946 0.721 1.941; H -1.722 0.141 2.417; C -1.136 1.684 0.923; H -2.074 1.933 0.452"}}, {"species": "CH3", "spin_in_ωB97M-V": "doublet", "in_PBE0-D3(BJ)": {"bond_lengths_Å": {"C–H": [1.08]}, "atoms_Å": "C 0.000 0.000 0.000; H 0.208 0.568 0.894; H -0.318 -1.029 0.076; H 0.110 0.460 -0.970"}}, {"species": "Al(CH3)2", "spin_in_ωB97M-V": "doublet", "in_PBE0-D3(BJ)": {"ligands": [{"ligand": "CH3", "count": 2, "distances_Å": {"Al–C": [1.969]}, "summed_bond_order": 0.87, "intrinsic_charge_e": -0.38}], "centre's_charge_e": {"intrinsic": 0.76, "Bader": 1.49}, "atoms_Å": "Al 0.000 0.000 0.000; C 1.022 0.867 -1.443; H 1.653 1.657 -1.020; H 1.660 0.190 -2.011; H 0.329 1.350 -2.141; C -1.183 1.140 1.086; H -1.712 0.611 1.879; H -0.596 1.945 1.544; H -1.927 1.615 0.437"}}, {"species": "Cp", "spin_in_ωB97M-V": "doublet", "in_PBE0-D3(BJ)": {"bond_lengths_Å": {"C–H": [1.08], "C–C": [1.36, 1.37, 1.42, 1.44, 1.47]}, "atoms_Å": "C 0.000 0.000 0.000; H 0.212 0.166 -1.048; C 0.111 0.969 1.029; H 0.420 1.994 0.902; C -0.247 0.355 2.200; H -0.275 0.806 3.182; C -0.596 -1.044 1.906; H -0.916 -1.769 2.640; C -0.442 -1.245 0.572; H -0.614 -2.160 0.027"}}, {"species": "Al(cyclo[CCHCHCHCH])(CH3)", "spin_in_ωB97M-V": "singlet", "in_PBE0-D3(BJ)": {"ligands": [{"ligand": "CH3", "count": 1, "distances_Å": {"Al–C": [1.931]}, "summed_bond_order": 0.91, "intrinsic_charge_e": -0.31}, {"ligand": "cyclo[CCHCHCHCH]", "count": 1, "distances_Å": {"Al–C": [1.992, 2.039, 2.039, 2.21, 2.21]}, "summed_bond_order": 1.8, "intrinsic_charge_e": -0.83}], "centre's_charge_e": {"intrinsic": 1.14, "Bader": 2.28}, "atoms_Å": "Al 0.000 0.000 0.000; C 0.282 -0.756 -1.754; H 1.345 -0.927 -1.930; H -0.092 -0.090 -2.533; H -0.232 -1.714 -1.845; C -0.023 0.090 1.990; C -1.350 0.382 1.480; H -2.216 -0.247 1.639; C -1.368 1.588 0.702; H -2.216 2.030 0.197; C -0.053 2.097 0.694; H 0.271 2.993 0.182; C 0.755 1.198 1.468; H 1.821 1.318 1.615"}}, {"species": "CH4", "spin_in_ωB97M-V": "singlet", "in_PBE0-D3(BJ)": {"bond_lengths_Å": {"C–H": [1.09]}, "atoms_Å": "C 0.000 0.000 0.000; H 0.445 -0.873 -0.475; H -1.022 0.125 -0.354; H -0.004 -0.137 1.080; H 0.582 0.885 -0.251"}}, {"species": "Al(CH3)", "spin_in_ωB97M-V": "singlet", "in_PBE0-D3(BJ)": {"ligands": [{"ligand": "CH3", "count": 1, "distances_Å": {"Al–C": [1.987]}, "summed_bond_order": 0.87, "intrinsic_charge_e": -0.43}], "centre's_charge_e": {"intrinsic": 0.43, "Bader": 0.8}, "atoms_Å": "Al 0.000 0.000 0.000; C 0.230 0.130 -1.970; H 0.408 -0.853 -2.424; H -0.657 0.555 -2.455; H 1.081 0.768 -2.239"}}, {"species": "cyclo[CH(CH3)CHCHCHCH]", "spin_in_ωB97M-V": "singlet", "in_PBE0-D3(BJ)": {"bond_lengths_Å": {"C–H": [1.08, 1.09, 1.1], "C–C": [1.34, 1.46, 1.5, 1.53]}, "atoms_Å": "C 0.000 0.000 0.000; H -0.532 -0.836 -0.457; H 0.413 -0.341 0.951; H 0.829 0.277 -0.654; C -0.933 1.191 0.207; H -1.754 0.876 0.869; C -1.523 1.737 -1.056; H -2.079 1.138 -1.764; C -1.249 3.047 -1.151; H -1.550 3.707 -1.953; C -0.467 3.456 0.014; H -0.109 4.462 0.192; C -0.272 2.393 0.807; H 0.274 2.372 1.740"}}, {"species": "Al(CH2)Cp", "spin_in_ωB97M-V": "singlet", "in_PBE0-D3(BJ)": {"ligands": [{"ligand": "CH2", "count": 1, "distances_Å": {"Al–C": [1.823]}, "summed_bond_order": 1.63, "intrinsic_charge_e": -0.67}, {"ligand": "Cp", "count": 1, "distances_Å": {"Al–C": [2.193, 2.198, 2.213, 2.235, 2.26]}, "summed_bond_order": 1.13, "intrinsic_charge_e": -0.29}], "centre's_charge_e": {"intrinsic": 0.95, "Bader": 2.06}, "atoms_Å": "Al 0.000 0.000 0.000; C 0.621 1.476 0.872; H 1.698 1.631 0.783; H 0.291 1.553 1.909; C -1.889 -0.555 -0.978; H -2.787 0.014 -0.801; C -1.452 -1.683 -0.233; H -1.965 -2.121 0.609; C -0.219 -2.113 -0.771; H 0.390 -2.919 -0.393; C 0.126 -1.237 -1.830; H 1.023 -1.284 -2.427; C -0.918 -0.287 -1.971; H -0.939 0.534 -2.670"}}, {"species": "AlCp", "spin_in_ωB97M-V": "singlet", "in_PBE0-D3(BJ)": {"ligands": [{"ligand": "Cp", "count": 1, "distances_Å": {"Al–C": [2.342, 2.342, 2.342, 2.343, 2.343]}, "summed_bond_order": 1.25, "intrinsic_charge_e": -0.29}], "centre's_charge_e": {"intrinsic": 0.29, "Bader": 0.79}, "atoms_Å": "Al 0.000 0.000 0.000; C 0.377 0.724 -2.195; H -0.031 0.168 -3.026; C -0.265 1.775 -1.506; H -1.249 2.164 -1.717; C 0.598 2.214 -0.479; H 0.390 2.998 0.232; C 1.773 1.434 -0.534; H 2.621 1.518 0.128; C 1.637 0.513 -1.595; H 2.361 -0.231 -1.885"}}, {"species": "C2H6", "spin_in_ωB97M-V": "singlet", "in_PBE0-D3(BJ)": {"bond_lengths_Å": {"C–H": [1.09], "C–C": [1.52]}, "atoms_Å": "C 0.000 0.000 0.000; H -0.835 0.075 -0.699; H 0.750 -0.650 -0.455; H 0.440 0.995 0.092; C -0.451 -0.534 1.348; H -0.893 -1.528 1.256; H -1.201 0.117 1.803; H 0.384 -0.609 2.047"}}], "relaxed_again_in_plane_waves": {"method": "From the same search, relaxed in rev-vdW-DF2 with the spin held, and with vibrations by finite differences. Its entropy is harmonic, at 1 bar, with softer modes raised to 50 cm⁻¹.", "species": [{"species": "Al(CH3)2Cp", "in_rev-vdW-DF2": {"spin": "singlet", "entropy_at_298_K_J_per_mol_K": 423, "wavenumbers_cm⁻¹_(imaginary_as_negative)": "48 67 75 120 154 156 177 206 392 558 576 591 598 612 662 685 725 743 746 782 824 829 842 889 981 1002 1055 1058 1113 1186 1189 1242 1336 1354 1400 1402 1408 1412 1430 1445 2925 2933 2989 2991 3006 3044 3106 3113 3123 3129 3142"}}]}, "run_times": ["search over shapes, conformers and spins, with the learned potential OrbMol-v2, 12 runs (4 to 19 atoms): 13 to 77 s each on 4 vCPUs (AMD EPYC, Intel Xeon).", "rev-vdW-DF2 relaxations and vibrations in plane waves, in the DFT code (19 atoms): 1,192 s on 8 vCPUs (AMD EPYC).", "single points in four functionals in plane waves, in the DFT code, 16 runs (4 to 19 atoms): 52 to 213 s each on 8 vCPUs (AMD EPYC).", "PBE0-D3(BJ) relaxations and vibrations, in the DFT code, 2 runs (15 to 19 atoms): 95 to 187 s each on 8 vCPUs (AMD EPYC).", "single points in four functionals, with PBE0's charges and bond orders, in the DFT code, 5 runs (15 to 19 atoms): 53 to 115 s each on 8 vCPUs (AMD EPYC).", "survey of the ways to fall apart, with the learned potential OrbMol-v2 (19 atoms): 51 s on 4 vCPUs (AMD EPYC).", "CCSD(T) in a triple-zeta basis, and MP2 in a quadruple-zeta one, in the DFT code, 9 runs (11 to 19 atoms): 16 to 433 s each on 16 vCPUs (AMD EPYC).", "PBE0-D3(BJ) relaxations and vibrations, in the DFT code, 10 runs (4 to 14 atoms): 8 to 125 s each on 4 vCPUs (AMD EPYC).", "single points in four functionals, with PBE0's charges and bond orders, in the DFT code, 10 runs (4 to 14 atoms): 8 to 186 s each on 4 vCPUs (AMD EPYC).", "CCSD(T) in a triple-zeta basis, and MP2 in a quadruple-zeta one, in the DFT code, 4 runs (4 to 8 atoms): 4 to 8 s each on 4 vCPUs (AMD EPYC).", "CCSD(T) in a triple-zeta basis, and MP2 in a quadruple-zeta one, in the DFT code, 2 runs (9 to 10 atoms): 23 to 84 s each on 8 vCPUs (AMD EPYC).", "search for a saddle point, with the learned potential OrbMol-v2, 4 runs (19 atoms): 259 to 559 s each on 4 vCPUs (Intel Xeon).", "PBE0-D3(BJ) saddle search and vibrations, in the DFT code, 3 runs (19 atoms): 74 to 92 s each on 8 vCPUs (AMD EPYC)."]}